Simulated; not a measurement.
{"series": "added HF (1/2 for each (1×1) cell), on H-ended (100) faces of the class: group IV", "what_changes": "the material, and with it the slab's cell and thickness", "about": "These values are gathered from the members' own records, and the series may have further members that aren't given here. A pair of members is compared in the methods that have both. The methods disagree on it if two put it in opposite orders, each by more than any stated margin, and it's otherwise too close to tell if one is within that margin. Signs are counted likewise. A percentage is null where the mean size is within the margin. Agreement between methods doesn't show that they're right.", "quantities": [{"quantity": "the mean energy of HF(g) → HF(surface, split or whole), in eV", "methods_and_checks": ["r²SCAN+rVV10, on the lowest structures that a search on learned potentials and DFT's relaxations found. A mean or a change counts from the starting surface. RPBE, rev-vdW-DF2 and HSE06 are single points on the r²SCAN+rVV10 structures and lattice, and of those only rev-vdW-DF2 has dispersion. The cell keeps the untreated lattice, so a modified layer can be strained. Energies have no zero-point, thermal or spin–orbit terms, and none is a barrier. Against measurements, r²SCAN+rVV10 overbound atoms on metals by a mean 12% of their bonds (28% for halogens), where RPBE erred by 5%, and its shifts of levels were off by 38%. Both missed our marks. No binding energy was checked on a semiconductor."], "members": [{"member": "Ge(100)-(2×1), with one H on each dimer atom, at 3.1 per nm²", "note": "Back bonds broken in the cell: 2. Added atoms that lie beneath a neighbour, other than H on N, O or a halogen: 0. Still whole: 2 of the 4 HF.", "r²SCAN+rVV10": -0.5, "RPBE": -0.16, "rev-vdW-DF2": -0.42, "HSE06": -0.29}, {"member": "Si(100)-(2×1), with one H on each dimer atom, at 3.4 per nm²", "note": "Back bonds broken in the cell: 4. Added atoms that lie beneath a neighbour: 0. Atoms other than H, N, O, S and halogens that lie over 1.2 Å from the starting places that they best match: 1 Si (up to 4.3 Å; 1 lifted by over 1.5 Å, and at most 2.2). Still whole: 0 of the 4 HF.", "r²SCAN+rVV10": -1.37, "RPBE": -0.9, "rev-vdW-DF2": -1.24, "HSE06": -1.12}, {"member": "Si₀.₅Ge₀.₅(100)-(2×1), with one H on each dimer atom, at 3.3 per nm²", "note": "Back bonds broken in the cell: 5. Added atoms that lie beneath a neighbour: 0. Atoms other than H, N, O, S and halogens that lie over 1.2 Å from the starting places that they best match: 1 Si (up to 5.7 Å; 1 lifted by over 1.5 Å, and at most 2.4). Still whole: 0 of the 4 HF. New bonds among the surface's own atoms: 1 Ge–Si.", "r²SCAN+rVV10": -1.34, "RPBE": -0.87, "rev-vdW-DF2": -1.19, "HSE06": -1.09}], "agreement": {"margin": 0.03, "all methods": {"on_each_member's_sign": {"agree": 3, "disagree": 0}, "on_each_pair's_order": {"agree": 2, "disagree": 0, "too_close_to_tell": 1}}, "RPBE against r²SCAN+rVV10": {"on_each_member's_sign": {"agree": 3, "disagree": 0}, "on_each_pair's_order": {"agree": 2, "disagree": 0, "too_close_to_tell": 1}, "mean_difference": 0.427, "mean_absolute_difference_as_percent_of_the_mean_size": 39.9, "mean_absolute_difference_in_changes_between_members_as_percent_of_their_mean_size": 14.9}, "rev-vdW-DF2 against r²SCAN+rVV10": {"on_each_member's_sign": {"agree": 3, "disagree": 0}, "on_each_pair's_order": {"agree": 2, "disagree": 0, "too_close_to_tell": 1}, "mean_difference": 0.12, "mean_absolute_difference_as_percent_of_the_mean_size": 11.2, "mean_absolute_difference_in_changes_between_members_as_percent_of_their_mean_size": 8.0}, "HSE06 against r²SCAN+rVV10": {"on_each_member's_sign": {"agree": 3, "disagree": 0}, "on_each_pair's_order": {"agree": 2, "disagree": 0, "too_close_to_tell": 1}, "mean_difference": 0.237, "mean_absolute_difference_as_percent_of_the_mean_size": 22.1, "mean_absolute_difference_in_changes_between_members_as_percent_of_their_mean_size": 4.6}}}, {"quantity": "the rise of the vacuum level over the slab's inside, in eV", "methods_and_checks": ["r²SCAN+rVV10, on the lowest structures that a search on learned potentials and DFT's relaxations found. A mean or a change counts from the starting surface. RPBE, rev-vdW-DF2 and HSE06 are single points on the r²SCAN+rVV10 structures and lattice, and of those only rev-vdW-DF2 has dispersion. The cell keeps the untreated lattice, so a modified layer can be strained. Energies have no zero-point, thermal or spin–orbit terms, and none is a barrier. Against measurements, r²SCAN+rVV10 overbound atoms on metals by a mean 12% of their bonds (28% for halogens), where RPBE erred by 5%, and its shifts of levels were off by 38%. Both missed our marks. No binding energy was checked on a semiconductor. A rebuilt layer's shift of levels depends on the structure that its search ended in, which all the methods share. In 76 such layers a second search moved it by a mean 22% (0.24 eV) in r²SCAN+rVV10, and by up to 2 eV, with a change of sign. It moved 78 plain overlayers' shifts by a mean 4%, and seven of those by 0.05 to 0.5 eV."], "members": [{"member": "Ge(100)-(2×1), with one H on each dimer atom, at 3.1 per nm²", "r²SCAN+rVV10": 0.61, "RPBE": 0.57, "rev-vdW-DF2": 0.58, "HSE06": 0.63}, {"member": "Si(100)-(2×1), with one H on each dimer atom, at 3.4 per nm²", "r²SCAN+rVV10": 0.59, "RPBE": 0.56, "rev-vdW-DF2": 0.57, "HSE06": 0.63}, {"member": "Si₀.₅Ge₀.₅(100)-(2×1), with one H on each dimer atom, at 3.3 per nm²", "r²SCAN+rVV10": 0.5, "RPBE": 0.47, "rev-vdW-DF2": 0.49, "HSE06": 0.54}], "agreement": {"margin": 0.03, "all methods": {"on_each_member's_sign": {"agree": 3, "disagree": 0}, "on_each_pair's_order": {"agree": 2, "disagree": 0, "too_close_to_tell": 1}}, "RPBE against r²SCAN+rVV10": {"on_each_member's_sign": {"agree": 3, "disagree": 0}, "on_each_pair's_order": {"agree": 2, "disagree": 0, "too_close_to_tell": 1}, "mean_difference": -0.0333, "mean_absolute_difference_as_percent_of_the_mean_size": 5.9, "mean_absolute_difference_in_changes_between_members_as_percent_of_their_mean_size": 9.1}, "rev-vdW-DF2 against r²SCAN+rVV10": {"on_each_member's_sign": {"agree": 3, "disagree": 0}, "on_each_pair's_order": {"agree": 2, "disagree": 0, "too_close_to_tell": 1}, "mean_difference": -0.02, "mean_absolute_difference_as_percent_of_the_mean_size": 3.5, "mean_absolute_difference_in_changes_between_members_as_percent_of_their_mean_size": 18.2}, "HSE06 against r²SCAN+rVV10": {"on_each_member's_sign": {"agree": 3, "disagree": 0}, "on_each_pair's_order": {"agree": 2, "disagree": 0, "too_close_to_tell": 1}, "mean_difference": 0.0333, "mean_absolute_difference_as_percent_of_the_mean_size": 5.9, "mean_absolute_difference_in_changes_between_members_as_percent_of_their_mean_size": 18.2}}}]}